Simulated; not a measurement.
{"formula": "Hf3TiSb2", "space_group": "Immm", "property": "relaxed structure and formation energy", "method": {"name": "r²SCAN", "program": "dft", "known_error": "On compounds other than oxides and halides in our tests, it missed measured formation enthalpies by 0.06 eV per atom and volumes by 1.6% on average. Its competing phases and elements may have used any of our builds. Put on one zero, their energies agreed within 0.13 meV per atom in nine of ten, but about one magnetic run in fifty ended in another state."}, "notes": ["A learned potential took the relaxation's first steps, and DFT finished it. No distortion of lower symmetry was looked for, except any that an order of spins or orbitals brings, so the crystal may be unstable against one.", "The values with spin–orbit coupling rest on a further run, with no atom moved and the spins started along c. All the others leave it out.", "The hull is built from a list of measured and predicted phases of these elements, in the same method. Most of those were relaxed by a learned potential and then loosely by DFT, which in a few left the potential's cell as it was.", "In our tests the cohesive energies of 22 transition metals missed by 0.4 eV per atom on average, and a compound carries its elements' errors in proportion.", "The states at the Fermi level are averaged over about 0.1 eV.", "A label such as Hf1 counts that element's sites, in the structure's order.", "The formation energy is relative to hcp Hf, ω-Ti (lower in r²SCAN than its usual form) and rhombohedral Sb.", "Our list of phases has no other structure of this formula, so none was compared."], "caution": "Some of these results are doubtful; see the notes after them.", "values": {"formation_energy_eV_per_atom": -0.553, "energy_above_hull_meV_per_atom": 4, "cohesive_energy_eV_per_atom": 5.36, "band_gap_eV": 0.0, "states_at_fermi_level_per_eV_per_atom": 0.36, "unenhanced_sommerfeld_coefficient_mJ_per_K2_per_mol_of_atoms": 0.85, "density_g_per_cm3": 10.88, "volume_Å3_per_atom": 21.04, "magnetic_order": "antiferromagnetic", "kind_of_order_is_decided_in_this_method": true, "net_moment_μB_per_formula_unit": 0.0, "formation_energy_with_spin_orbit_eV_per_atom": -0.554, "band_gap_with_spin_orbit_eV": 0.0, "states_at_fermi_level_with_spin_orbit_per_eV_per_atom": 0.36, "dimensions_of_bonding": 3, "is_polar": false, "nearest_neighbours_Å": {"Ti–Sb": 2.87, "Hf–Ti": 2.88, "Hf–Sb": 2.9}, "neighbours": {"Hf1": "4 Ti at 2.88 Å, 4 Sb at 2.97 Å and 4 Hf at 3.30 Å [distorted cuboctahedron]", "Hf2": "5 Sb (1 at 2.90 and 4 at 2.93 Å), 6 Hf (2 at 3.30 and 4 at 3.71 Å) and 2 Ti at 3.39 Å", "Ti": "4 Sb at 2.87 Å and 8 Hf (4 at 2.88 and 4 at 3.39 Å) [distorted cuboctahedron]", "Sb": "2 Ti at 2.87 Å and 7 Hf (1 at 2.90, 4 at 2.93 and 2 at 2.97 Å)"}, "shortest_distances_of_other_pairs_Å": {"Ti–Ti": 3.91, "Sb–Sb": 3.91}, "lowest_mixture_of_other_formulas": [{"formula": "Hf2Sb", "space_group": "Pnnm", "share_of_atoms": 0.5, "formation_energy_eV_per_atom": -0.524, "structure_is_by_analogy": true}, {"formula": "HfTiSb", "space_group": "Pnma", "share_of_atoms": 0.5, "formation_energy_eV_per_atom": -0.589, "structure_is_from": "OQMD"}], "energy_above_that_mixture_meV_per_atom": 4}, "structure": {"cell": {"a": 3.912, "b": 4.217, "c": 15.302}, "sites": [["Hf", "2a", 0, 0, 0], ["Hf", "4j", 0.5, 0, 0.1735], ["Ti", "2c", 0.5, 0.5, 0], ["Sb", "4j", 0.5, 0, 0.3628]], "relaxed_in": "r²SCAN", "before_relaxation": {"source": "a calculated one from the Alexandria database", "space_group": "Immm", "cell": {"a": 3.903, "b": 4.215, "c": 15.459}, "sites": [["Hf", "2a", 0, 0, 0], ["Hf", "4j", 0.5, 0, 0.1752], ["Ti", "2c", 0.5, 0.5, 0], ["Sb", "4j", 0.5, 0, 0.364]]}}, "notes_on_the_results": {"notes": ["The relaxed crystal is itself among the listed phases, one from Alexandria.", "Only some starts reach its moments, and DFT often gives such a metal moments that the real one lacks, so this one's may not be real."]}, "run_times": {"relaxation_and_ground_state": ["The learned potential PET-MAD, first guess at the structure, which DFT may not use (6 atoms): 12 s on 4 vCPUs (AMD EPYC).", "r²SCAN single point, 10 runs: from 8 s (6 atoms, 288 k-points, light settings) to 38 s (12 atoms, 144 k-points, spin-polarised, light settings) on 4 vCPUs (AMD EPYC), summing to 2.6 min.", "r²SCAN single point, 4 runs (12 atoms, spin-polarised): from 17 s (144 k-points, light settings) to 55 s (392 k-points) on 16 vCPUs (AMD EPYC), summing to 1.9 min.", "r²SCAN relaxation, 2 runs (6 atoms, 320 k-points, 6 steps): 22 to 24 s each on 4 vCPUs (AMD EPYC).", "r²SCAN relaxation (12 atoms, 160 k-points, spin-polarised, 6 steps): 51 s on 16 vCPUs (AMD EPYC).", "r²SCAN single point with band energies (12 atoms, 392 k-points, bands at 282 k-points, spin-polarised): 76 s on 16 vCPUs (AMD EPYC).", "r²SCAN single point with density of states (12 atoms, 80 k-points, 640-point k-mesh for the density of states, spin-polarised): 39 s on 16 vCPUs (AMD EPYC).", "r²SCAN+SOC single point with density of states (12 atoms, 80 k-points, 640-point k-mesh for the density of states): 2.3 min on 16 vCPUs (AMD EPYC).", "Together these used 2.1 vCPU-hours."]}}